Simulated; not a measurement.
{"formula": "Mn2ZnGe", "space_group": "P4/mmm", "property": "altermagnetism and spin splitting", "method": {"name": "r²SCAN", "program": "dft", "known_error": "Its classing of a given order agreed with a second analysis for all 137 antiferromagnets in our tests, so it is as sure as the calculated order and structure."}, "notes": ["The remaining notes are on the crystal's structure and ground state.", "r²SCAN can give a metal moments that are too large, or that the real one lacks, and can choose the wrong order.", "r²SCAN's large moments on Mn made several metals' volumes over 5% too large in our tests."], "caution": "Some of these results are doubtful; see the notes after them.", "structure": {"cell": {"a": 3.927, "c": 3.647}, "sites": [["Mn", "2e", 0, 0.5, 0.5], ["Zn", "1a", 0, 0, 0], ["Ge", "1c", 0.5, 0.5, 0]], "relaxed_in": "r²SCAN", "starting_structure": "a calculated one from the Alexandria database"}, "values": {"is_altermagnet": false, "largest_spin_moment_within_a_sphere_μB": 3.51, "best_other_order_less_best_altermagnet_meV_per_magnetic_atom": -2.6}, "ground_state": {"method": "r²SCAN", "program": "dft", "energy_above_hull_meV_per_atom": 34, "magnetic_order": "antiferromagnetic"}, "notes_on_the_results": {"notes": ["In the calculated order, spins are parallel out to 2.78 Å, and opposed in all of the Mn–Mn pairs at 3.65 Å and in none at 3.93 Å. The real crystal's pattern can be another.", "It isn't an altermagnet, since a translation takes one spin's atoms to the other's, which makes the two spins' bands the same at every k-point. Of the orders that were searched, the best altermagnet lies within 4 meV per Mn of it, which is too close to rank. That compares the best order of each sort on the structure and k-points of the search's rougher runs, and so leaves out what each gains by relaxing.", "The remaining notes are on the crystal's structure and ground state.", "Against the structure on which the magnetic orders were first compared, the lowest one's relaxation strains the crystal by up to 3.6%."]}}